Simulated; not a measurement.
{"formula": "K3AgPu2O9", "space_group": "P-3m1", "property": "relaxed structure and formation energy", "method": {"name": "r²SCAN", "program": "dft", "known_error": "On compounds of Pa to Cm in our tests, with or without rVV10, it missed over 50 measured formation enthalpies by 0.07 to 0.08 eV per atom and 147 volumes by 2.2% on average."}, "notes": ["A learned potential took the relaxation's first steps, and DFT finished it. No distortion of lower symmetry was looked for, except any that an order of spins or orbitals brings, so the crystal may be unstable against one.", "The values with spin–orbit coupling rest on a further run, with no atom moved and the spins started along c. All the others leave it out. With Pa to Cm we haven't tested the coupling's effect on the formation energy against measurement, and it can differ much between functionals and between programs.", "The hull is built from a list of measured and predicted phases of these elements, in the same method. Most of those were relaxed by a learned potential and then loosely by DFT, which in a few left the potential's cell as it was.", "In our tests the cohesive energies of 22 transition metals missed by 0.4 eV per atom on average, and a compound carries its elements' errors in proportion.", "In our tests the cohesive energies of Th to Cm missed by up to 1 eV per atom.", "The density takes Pu's mass number as 244.", "A label such as K1 counts that element's sites, in the structure's order.", "The formation energy is relative to bcc K, fcc Ag, distorted δ-Pu (not its usual form, antiferromagnetic in r²SCAN, unlike the real metal) and O₂ molecules.", "Our list of phases has no other structure of this formula, so none was compared.", "A partly filled 5f shell has several states in r²SCAN, and a calculation can end in one that is up to 0.1 eV per atom above the lowest, with another gap and another ranking of the magnetic orders.", "The moments on plutonium are the spins alone, without the orbital moment, which opposes the spin and is usually as large or larger. The real moments on plutonium, and their order, may be quite different, or they may vanish.", "Plutonium has no stable isotope, so this crystal is radioactive.", "With spin–orbit coupling a gap in r²SCAN is usually too narrow, so it needn't be nearer the real one than the gap without.", "r²SCAN can choose the wrong magnetic order, or give one to a crystal that really has none."], "structure": {"cell": {"a": 5.972, "c": 7.392}, "sites": [["K", "1a", 0, 0, 0], ["K", "2d", "1/3", "2/3", 0.35], ["Ag", "1b", 0, 0, 0.5], ["Pu", "2d", "1/3", "2/3", 0.8362], ["O", "3e", 0.5, 0, 0], ["O", "6i", 0.1804, 0.8196, 0.6875]], "relaxed_in": "r²SCAN", "before_relaxation": {"source": "a calculated one from the Alexandria database", "space_group": "P-3m1", "cell": {"a": 6.057, "c": 7.5}, "sites": [["K", "1a", 0, 0, 0], ["K", "2d", "1/3", "2/3", 0.3508], ["Ag", "1b", 0, 0, 0.5], ["Pu", "2d", "1/3", "2/3", 0.8385], ["O", "3e", 0.5, 0, 0], ["O", "6i", 0.1812, 0.8188, 0.6896]]}}, "values": {"formation_energy_eV_per_atom": -2.109, "energy_above_hull_meV_per_atom": 37, "cohesive_energy_eV_per_atom": 4.61, "band_gap_eV": 0.98, "gap_is_direct": false, "least_direct_gap_eV": 1.02, "density_g_per_cm3": 6.23, "volume_Å3_per_atom": 15.22, "magnetic_order": "antiferromagnetic", "kind_of_order_is_decided_in_this_method": true, "net_moment_μB_per_formula_unit": 0.0, "formation_energy_with_spin_orbit_eV_per_atom": -2.185, "band_gap_with_spin_orbit_eV": 0.79, "dimensions_of_bonding": 3, "is_polar": false, "nearest_neighbours_Å": {"Pu–O": 1.93, "Ag–O": 2.32, "K–O": 2.95}, "neighbours": {"K1": "12 O (6 at 2.97 and 6 at 2.99 Å) [KO₁₂ cuboctahedron]", "K2": "12 O (3 at 2.95, 6 at 3.00 and 3 at 3.11 Å) [KO₁₂ cuboctahedron]", "Ag": "6 O at 2.32 Å [AgO₆ octahedron]", "Pu": "6 O (3 at 1.93 and 3 at 2.11 Å) [PuO₆ octahedron]", "O1": "2 Pu at 2.11 Å (180° apart) and 4 K (2 at 2.99 and 2 at 3.11 Å)", "O2": "1 Pu at 1.93 Å, 1 Ag at 2.32 Å and 4 K (1 at 2.95, 1 at 2.97 and 2 at 3.00 Å)"}, "shortest_distances_of_other_pairs_Å": {"K–Pu": 3.59, "K–Ag": 3.62}, "lowest_mixture_of_other_formulas": [{"formula": "K4AgPu3O12", "space_group": "Im-3m", "share_of_atoms": 0.889, "formation_energy_eV_per_atom": -2.335, "structure_is_from": "Alexandria"}, {"formula": "KAg3O4", "space_group": "Pmmm", "share_of_atoms": 0.059, "formation_energy_eV_per_atom": -0.476, "structure_is_from": "our own calculations"}, {"formula": "KO2", "space_group": "P2_1/c", "share_of_atoms": 0.044, "formation_energy_eV_per_atom": -0.941, "structure_is_from": "the Materials Project"}, {"formula": "O2", "space_group": "C2/m", "share_of_atoms": 0.007, "formation_energy_eV_per_atom": -0.028, "structure_is_from": "the Materials Project"}], "energy_above_that_mixture_meV_per_atom": 37}, "notes_on_the_results": {"notes": ["Through its 6 O, Ag shares corners with 6 Pu. Through its 6 O, Pu shares corners with 3 Ag and 3 Pu (Pu–O–Pu 180°). That count leaves out K.", "The band gap is indirect, from M to A. The least direct gap lies at A. r²SCAN puts the filled 5f levels of plutonium too high and the empty ones too low, so the real gap may be much wider than r²SCAN's, as it was by 1.5 to 2 eV in our tests of three dioxides."]}, "run_times": {"relaxation_and_ground_state": ["The learned potential PET-OMat, first guess at the structure, which DFT may not use (15 atoms): 7 s on 4 vCPUs (Intel Xeon).", "r²SCAN single point, 6 runs: from 9 s (15 atoms, 72 k-points, light settings) to 53 s (15 atoms, 72 k-points, spin-polarised, light settings) on 4 vCPUs (Intel Xeon), summing to 2.8 min.", "r²SCAN single point, 15 runs (spin-polarised): from 17 s to 67 s (both of those: 30 atoms, 36 k-points, light settings) on 16 vCPUs, summing to 8.7 min.", "r²SCAN relaxation (15 atoms, 100 k-points, spin-polarised, 6 steps): 59 s on 16 vCPUs (Intel Xeon).", "r²SCAN single point with band energies, 2 runs (15 atoms, 240 k-points, spin-polarised): 47 s (bands at 16 k-points) and 55 s (bands at 75 k-points) on 16 vCPUs (Intel Xeon).", "r²SCAN single point with band energies (15 atoms, 72 k-points, bands at 8 k-points, spin-polarised): 85 s on 4 vCPUs (Intel Xeon).", "r²SCAN+SOC single point with band energies, 2 runs (15 atoms, 72 k-points): 93 s (bands at 8 k-points) and 2.0 min (with a search for the band edges over many further k-points) on 16 vCPUs.", "Together these used 4.3 vCPU-hours."]}}